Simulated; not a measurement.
{"formula": "AuInS", "space_group": "P2_1/c", "property": "point defect", "of": {"defect": "Cr on In's site"}, "method": {"name": "r²SCAN supercell at one k-point, searched from several starting structures in PBEsol, corrected for its size, and set against HSE06's band edges", "program": "VASP 6.6.1, with our DFT code for the band edges and the permittivity, and pydefect 0.10.1 for the correction", "known_error": "Twenty-nine levels of Ti to Cu, nearly all in tetrahedral semiconductors, were 0.2 eV from measured ones on average, but both in gaps of over 3.5 eV were 0.8 too high; formation energies were 0.5 eV off for Schottky and Frenkel pairs, nearly all in halides, and a like calculation of neutral oxygen vacancies was 0.8 eV off."}, "notes": ["Charges from +3 to −3 were calculated, in a supercell of 48 atoms whose images lie 9.9 Å apart. There, at one mean-value k-point, away from Γ, VASP relaxed 40 defect structures with PBEsol, and then, with r²SCAN, the best at each charge that the defect held. A relaxation stops, often at its first step in the second functional, once it is predicted to gain under 4 meV more in the first or 8 meV in the second, and that gain is counted. One that runs out of steps may have up to 50 meV left. The size correction (after Kumagai and Oba) uses a static permittivity of 12 to 25 by axis.", "The remaining notes are on the crystal's structure and ground state.", "The gap in r²SCAN is typically 20 to 30% too narrow, by our tests."], "caution": "Some of these results are doubtful; see the notes after them.", "values": {"host_band_gap_eV": 1.39, "stable_charges": [1, 0, -1], "further_charges_may_be_stable": true, "transition_levels": [{"charges": "+1/0", "above_valence_band_eV": 0.25, "below_conduction_band_eV": 1.13}, {"charges": "0/-1", "above_valence_band_eV": 0.95, "below_conduction_band_eV": 0.44}], "formation_energy_with_fermi_level_at_valence_band_top_eV": {"+1": 1.93, "0": 2.18, "-1": 3.13, "-2": 4.72, "-3": 6.67}, "formation_energy_with_fermi_level_in_mid_gap_eV": 2.18, "growth_for_these_energies": {"favours_the_defect": "most", "chemical_potentials_from_elements_at_0_K_eV": {"Cr": -1.25, "In": -0.56}, "in_equilibrium_with": ["the phases into which the crystal would decompose, in its place", "solid AuIn from our own calculations", "solid Au₁₀In₃ from the Materials Project", "solid In₂S₃ from the Materials Project", "solid AuInCr₄S₈ (structure by analogy)"]}, "unpaired_electrons": {"+1": 2, "0": 3, "-1": 4}, "capture_of_a_carrier": {"charge_before": -1, "captures": "hole", "zero_phonon_line_eV": 0.95, "relaxation_energy_eV": 0.2, "mean_phonon_energy_meV": 23, "huang_rhys_factor": 9.0, "classical_barrier_to_nonradiative_capture_eV": 0.68, "emission_peak_if_radiative_eV": 0.74, "emission_width_at_300_K_eV": 0.25}}, "structure": {"cell": {"a": 6.608, "b": 6.419, "c": 7.206, "beta": 114.58}, "sites": [["Au", "4e", 0.2342, 0.2417, 0.2561], ["In", "4e", 0.3674, 0.6139, 0.1963], ["S", "4e", 0.1397, 0.6263, 0.8017]], "relaxed_in": "r²SCAN", "starting_structure": "a calculated one from the Alexandria database"}, "ground_state": {"method": "r²SCAN", "program": "our DFT code", "energy_above_hull_meV_per_atom": 42, "magnetic_order": "none"}, "notes_on_the_results": {"notes": ["Aligned by the mean electrostatic potential, HSE06's valence-band top lies 0.21 eV below r²SCAN's, and its conduction-band bottom 0.05 eV above r²SCAN's, whose gap is 1.13 eV with the supercell's settings. These values leave out spin–orbit coupling, which hardly changes the ground state's gap. Unless it is said below, a deep level stays put while those edges move, so its depth changes by that edge's shift.", "At a charge of +1 the hole has a wide orbital made of the band's own states, so that hole's energy is counted from the valence-band top, and moves with it from r²SCAN to HSE06.", "At a charge of +1, with two unpaired electrons and 78% of the atoms' spin on one Cr, it has 2 S at 2.25 to 2.28 Å and 2 Au at 2.60 Å, where In had 2 S at 2.56 to 2.61 Å and 2 Au at 2.64 Å. At a charge of 0, with three unpaired electrons and 90% of the atoms' spin on one Cr, it has 2 S at 2.31 Å and 2 Au at 2.60 Å, where In had 2 S at 2.56 to 2.61 Å and 2 Au at 2.64 Å. At a charge of −1, with four unpaired electrons and 93% of the atoms' spin on one Cr, it has 2 S at 2.36 to 2.42 Å and 2 Au at 2.63 to 2.65 Å, where In had 2 S at 2.56 to 2.61 Å and 2 Au at 2.64 Å.", "These energies put the crystal 42 meV per atom above its competing phases of other formulas, so it is taken as level with them, which narrows the chemical potentials' range or fixes them.", "At a charge of −1 the defect can capture a hole from the valence-band top, which frees 0.95 eV. The atoms then move, by 4.3 amu^½ Å in mass-weighted distance, and give 0.20 eV to phonons, so the emission peaks at 0.74 eV. Of that relaxation, 0.05 eV is the correction for the cell's size, mostly for the ions' polarisation beyond it. The motion and its forces are only those within the cell. By the forces that set off that motion, the phonons' mean energy is 23 meV, and so the Huang–Rhys factor is 9.0. That makes the band 0.16 eV wide at half its height in the cold, and 0.25 eV at 300 K. The two states' parabolas cross 0.68 eV up, which is the classical barrier to capture without light. Any error in HSE06's gap passes into these energies. Stiff modes rule the phonons' mean energy, so the Huang–Rhys factor is a lower bound. This isn't the light of a transition within Cr's own d or f shells, which wasn't calculated. In our tests in GaN, this method's emission peaks were 0.15 to 0.9 eV too low.", "Where Cr has a partly filled d or f shell, its levels are less sure, since r²SCAN misplaces such a shell. At a charge of +3 a state with two unpaired electrons lay lowest in PBEsol, but had some of its charge in a band. So the one that was kept, with no unpaired electrons, may be an excited state, and that charge more stable than it seems.", "With the Fermi level at the valence-band top, the formation energy is 2.99 eV at a charge of +3. By these runs that charge is never stable, and in a larger cell the defect may not keep it.", "At a charge of −3, where it isn't stable, the last carriers may be the band's own, which only so small a cell holds near the defect. Only the nearest neighbours are listed, so longer bonds may be left out."]}, "run_times": {"this_property": ["Our DFT code, r²SCAN single point (12 atoms, 36 k-points): 12 s on 4 vCPUs (Intel Xeon).", "Our DFT code, HSE06 single point with band energies (12 atoms, 64 k-points, bands at 7 k-points): 3.3 min on 16 vCPUs (AMD EPYC).", "Our DFT code, r²SCAN single point with band energies (12 atoms, 80 k-points, bands at 4 k-points): 20 s on 4 vCPUs (Intel Xeon).", "Our DFT code, r²SCAN DFPT Γ-point phonons, permittivity and Born charges with their ground state (12 atoms, 90 k-points, 7×7×7 k-mesh for the density and further k-points of its own for the field's response): 2.1 min on 16 vCPUs (AMD EPYC).", "pydefect, finite-size charge corrections, 42 runs: 1 to 3 s each on 4 vCPUs, summing to 67 s.", "Its runs, timed or not, include those on the perfect crystal, and any on an element, but not those behind its hull of competing phases."]}}